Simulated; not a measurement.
{"material": "Au(111) on HfO₂(210) (polar orthorhombic hafnia structure)", "family": "metal films on oxides and halides", "design": {"metal": "Au(111)", "substrate": "o-HfO2(210)"}, "interface": "Au(111) on HfO₂(210) (polar orthorhombic hafnia structure)", "metal_structure": "fcc", "model": "A clean film on a clean face, at 0 K. It is strained to a common cell with at least six of its atoms to a layer, and never to a smaller one or a multiple of that, even where the two lattices match, so it usually meets the face at many different sites. The work of adhesion is the work to part them, or twice the metal's surface energy if that is less. The contact angle follows from it by the Young–Dupré equation.", "method": "r²SCAN+rVV10 with PAW at 450 eV, in the DFT code. The learned potential PET-MAD searched for the face's reconstruction and the film's placing, and DFT relaxed the lowest that it found, with the ceramic's lower half held and the film's outer layers rigid. There is no dipole correction. Each material's crystal and surface energy, and an insulator's band edges, were calculated once beforehand, and aren't among this design's timed runs.", "check_against_measurements": {"summary": "The work of adhesion was compared with published wetting, mostly read at second hand (Harding 1970, Ogino 1973, Li 1992, Gladkikh 2015, and others). Nearly all is of liquid drops, whose works were divided by 0.78, the median ratio of the liquids' measured tensions to the calculated surface energies. On 46 pairs, changes were 0.73 J/m² off, against 0.84 for predicting none, but changes of substrate alone were no better than predicting none, and Fe, Co and Ni on silica came out about 1 J/m² too low. So the least change is supported only for a change of metal. A single contact angle, fitted to all pairs, does better, at 0.60. Pairs that reacted in the laboratory were left out, though some are allowed here, such as Ti on MgO. The angle was not scored, and the height and the barrier are unchecked. Three pairs that were found later, on Y₂O₃ and BaTiO₃, were missed by 0.4 to 0.6 J/m², and leave those figures nearly as they are. Only 16 of the listed crystals were compared, so the rest are unchecked, as are films of Sb, Bi and compounds.", "properties": {"work of adhesion": {"bar": "missed, with an error in a change of 0.73 J/m² where at most 0.45 was allowed, and 73% of signs right where 80% were needed", "least_change_taken_as_resolved": "0.8 J/m²"}}, "failed": {"a work of adhesion's change between two substrates": "an error in a change of 0.68 J/m², against a bar of 0.45 and 0.60 for predicting no change"}}, "work_of_adhesion_J_per_m2": 0.95, "work_to_part_J_per_m2": 0.95, "work_to_part_before_sides_relax_J_per_m2": 1.11, "work_to_part_by_PET_MAD_J_per_m2": 0.45, "given_back_as_sides_relax_J_per_m2": {"film": 0.01, "ceramic": 0.15}, "contact_angle_degrees": 103, "metal_surface_energy_J_per_m2": 1.22, "ceramic_surface_energy_mean_of_both_faces_J_per_m2": 1.91, "first_layer_above_highest_ceramic_atom_angstrom": 2.16, "first_layer_to_nearest_ceramic_atom": {"Au–O": {"least_angstrom": 2.23, "mean_angstrom": 3.0, "film_atoms": 8, "film_atoms_near_the_least": 2, "near_means_within_angstrom": 0.35}, "Au–Hf": {"least_angstrom": 2.98, "mean_angstrom": 3.37, "film_atoms": 8, "film_atoms_near_the_least": 4, "near_means_within_angstrom": 0.35}}, "in_the_top_angstrom_of_a_cell_of_the_bare_face": "4 O and 2 Hf", "area_angstrom2": 57.1, "film_principal_strains": [0.0046, -0.0242], "angle_as_laid_between_film_shortest_in_plane_bond_and_face_shortest_repeat_degrees": 29.3, "k_mesh": [5, 2, 1], "electron_barrier_with_HSE06_edges_eV": 3.37, "ceramic_HSE06_gap_on_its_mesh_eV": 6.14, "barrier_range_over_the_middle_atoms_eV": 1.07, "barrier_definition": "The bulk's HSE06 conduction edge, lined up on the electrostatic potential at the slab's middle atoms, less the slab's r²SCAN+rVV10 Fermi level. The range is the span of those atoms' line-ups. That span is between single sites of a thin, relaxed slab, and isn't the mean's error. In 173 test designs the innermost atoms alone moved the mean by at most about 0.25 eV.", "bulk_HSE06_and_r2SCAN_edges_seconds_on_16_CPUs": 103, "crystals": ["HfO₂ is indexed in Pca21, with a = 5.230 Å, b = 5.018 Å, c = 5.045 Å, as DFT relaxed it. It started from the Materials Project's entry mp-685097, which PET-MAD relaxed first."], "structure_relaxed_by_PET_MAD": {"cell_angstrom": [[0.0, 5.045, 0.0], [-11.317, 0.0, 0.0], [0.0, 0.0, 29.274]], "elements": ["O", "Hf", "Hf", "O", "O", "O", "O", "O", "O", "Hf", "Hf", "O", "O", "Hf", "Hf", "O", "O", "O", "O", "O", "O", "Hf", "Hf", "O", "O", "Hf", "Hf", "O", "O", "O", "O", "O", "O", "Hf", "Hf", "O", "O", "Hf", "Hf", "O", "O", "O", "O", "O", "O", "Hf", "Hf", "O", "Au", "Au", "Au", "Au", "Au", "Au", "Au", "Au", "Au", "Au", "Au", "Au", "Au", "Au", "Au", "Au", "Au", "Au", "Au", "Au", "Au", "Au", "Au", "Au", "Au", "Au", "Au", "Au", "Au", "Au", "Au", "Au"], "positions_angstrom": [[-1.118, 0.884, 5.508], [-11.105, 2.067, 6.302], [-5.376, 0.134, 6.146], [-6.917, 1.157, 5.5], [-3.79, 1.349, 6.277], [-3.675, 3.916, 6.505], [-9.489, 0.938, 6.467], [-9.478, 3.449, 6.583], [-6.132, 3.438, 6.861], [-7.842, 2.287, 6.874], [-2.191, 0.112, 7.008], [-0.951, 3.43, 7.223], [-5.636, 0.897, 7.959], [-4.301, 2.605, 7.928], [-9.731, 4.888, 8.193], [-0.27, 0.979, 8.012], [-8.145, 1.214, 8.583], [-8.065, 3.75, 8.79], [-2.804, 1.268, 8.686], [-2.764, 3.77, 8.994], [-10.512, 3.242, 9.258], [-1.077, 2.526, 9.221], [-6.578, 0.004, 9.523], [-5.469, 3.215, 9.529], [-9.976, 0.712, 10.242], [-8.833, 2.467, 10.295], [-2.966, 0.045, 10.57], [-4.855, 0.752, 10.537], [-1.309, 1.279, 10.838], [-1.234, 3.812, 11.087], [-7.311, 1.216, 11.039], [-7.222, 3.729, 11.237], [-3.755, 3.528, 11.816], [-5.59, 2.419, 11.609], [-11.04, 0.032, 11.891], [-9.745, 3.358, 11.887], [-3.116, 0.912, 12.599], [-1.864, 2.614, 12.718], [-7.488, 4.859, 12.894], [-9.255, 0.871, 12.954], [-5.88, 1.002, 13.198], [-5.84, 3.546, 13.344], [-0.399, 1.35, 13.278], [-0.288, 3.824, 13.515], [-8.398, 3.625, 14.247], [-10.047, 2.566, 13.772], [-4.271, 4.708, 13.657], [-2.9, 3.361, 14.279], [-2.511, 8.471, 16.517], [-1.098, 5.973, 16.478], [-5.36, 8.539, 16.486], [-3.96, 5.957, 16.389], [-8.163, 8.561, 16.518], [-6.75, 6.025, 16.468], [-11.012, 8.531, 16.512], [-9.614, 6.052, 16.458], [-2.559, 5.138, 18.921], [-1.157, 7.676, 18.944], [-5.382, 5.155, 18.968], [-3.974, 7.657, 18.94], [-8.213, 5.156, 18.93], [-6.804, 7.682, 18.934], [-11.042, 5.163, 18.969], [-9.626, 7.685, 18.968], [-2.574, 6.826, 21.407], [-1.159, 4.304, 21.407], [-5.403, 6.826, 21.407], [-3.988, 4.304, 21.407], [-8.232, 6.826, 21.407], [-6.818, 4.304, 21.407], [-11.062, 6.826, 21.407], [-9.647, 4.304, 21.407], [-2.574, 8.508, 23.774], [-1.159, 5.986, 23.774], [-5.403, 8.508, 23.774], [-3.988, 5.986, 23.774], [-8.232, 8.508, 23.774], [-6.818, 5.986, 23.774], [-11.062, 8.508, 23.774], [-9.647, 5.986, 23.774]]}, "structure_relaxed_by_DFT": {"cell_angstrom": [[0.0, 5.045, 0.0], [-11.317, 0.0, 0.0], [0.0, 0.0, 29.274]], "elements": ["O", "Hf", "Hf", "O", "O", "O", "O", "O", "O", "Hf", "Hf", "O", "O", "Hf", "Hf", "O", "O", "O", "O", "O", "O", "Hf", "Hf", "O", "O", "Hf", "Hf", "O", "O", "O", "O", "O", "O", "Hf", "Hf", "O", "O", "Hf", "Hf", "O", "O", "O", "O", "O", "O", "Hf", "Hf", "O", "Au", "Au", "Au", "Au", "Au", "Au", "Au", "Au", "Au", "Au", "Au", "Au", "Au", "Au", "Au", "Au", "Au", "Au", "Au", "Au", "Au", "Au", "Au", "Au", "Au", "Au", "Au", "Au", "Au", "Au", "Au", "Au"], "positions_angstrom": [[-1.118, 0.884, 5.508], [-11.105, 2.067, 6.302], [-5.376, 0.134, 6.146], [-6.917, 1.157, 5.5], [-3.79, 1.349, 6.277], [-3.675, 3.916, 6.505], [-9.489, 0.938, 6.467], [-9.478, 3.449, 6.583], [-6.132, 3.438, 6.861], [-7.842, 2.287, 6.874], [-2.191, 0.112, 7.008], [-0.951, 3.43, 7.223], [-5.636, 0.897, 7.959], [-4.301, 2.605, 7.928], [-9.731, 4.888, 8.193], [-0.27, 0.979, 8.012], [-8.145, 1.214, 8.583], [-8.065, 3.75, 8.79], [-2.804, 1.268, 8.686], [-2.764, 3.77, 8.994], [-10.512, 3.242, 9.258], [-1.077, 2.526, 9.221], [-6.578, 0.004, 9.523], [-5.469, 3.215, 9.529], [-9.966, 0.704, 10.237], [-8.828, 2.466, 10.282], [-2.958, 0.051, 10.561], [-4.854, 0.744, 10.537], [-1.295, 1.279, 10.833], [-1.227, 3.815, 11.08], [-7.31, 1.219, 11.039], [-7.222, 3.732, 11.23], [-3.747, 3.521, 11.791], [-5.581, 2.426, 11.597], [-11.031, 0.027, 11.883], [-9.758, 3.343, 11.861], [-3.102, 0.91, 12.581], [-1.852, 2.611, 12.7], [-7.471, 4.865, 12.879], [-9.253, 0.854, 12.941], [-5.857, 1.003, 13.181], [-5.829, 3.546, 13.339], [-0.395, 1.344, 13.27], [-0.273, 3.82, 13.518], [-8.383, 3.608, 14.189], [-10.039, 2.555, 13.745], [-4.261, 4.707, 13.638], [-2.89, 3.361, 14.244], [-2.562, 8.464, 16.454], [-1.16, 5.965, 16.4], [-5.417, 8.542, 16.399], [-4.018, 5.956, 16.329], [-8.226, 8.562, 16.431], [-6.807, 6.026, 16.394], [-11.066, 8.532, 16.433], [-9.669, 6.045, 16.389], [-2.59, 5.129, 18.785], [-1.189, 7.667, 18.815], [-5.413, 5.148, 18.824], [-4.01, 7.645, 18.799], [-8.244, 5.15, 18.794], [-6.834, 7.674, 18.798], [-11.073, 5.157, 18.824], [-9.652, 7.684, 18.822], [-2.578, 6.825, 21.187], [-1.164, 4.302, 21.187], [-5.408, 6.825, 21.187], [-3.993, 4.302, 21.187], [-8.237, 6.825, 21.187], [-6.822, 4.302, 21.187], [-11.066, 6.825, 21.187], [-9.652, 4.302, 21.187], [-2.578, 8.506, 23.554], [-1.164, 5.984, 23.554], [-5.408, 8.506, 23.554], [-3.993, 5.984, 23.554], [-8.237, 8.506, 23.554], [-6.822, 5.984, 23.554], [-11.066, 8.506, 23.554], [-9.652, 5.984, 23.554]]}, "run_times": ["search of a film's placings with PET-MAD (80 atoms): 66 s on 16 vCPUs (AMD EPYC).", "r²SCAN+rVV10 relaxation of a slab, 5 runs (32 to 80 atoms): 64 to 351 s each on 16 vCPUs (AMD EPYC, Intel Xeon).", "r²SCAN+rVV10 levels of a slab (80 atoms): 126 s on 16 vCPUs (Intel Xeon)."]}